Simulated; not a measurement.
{"formula": "TlBiTe2", "space_group": "R-3m", "property": "surface energy and band edges", "of": {"face": "(1 0 -1 1)", "termination": "half a plane of Tl, with Te at 0.93 Å beneath it as cut"}, "method": {"name": "r²SCAN+rVV10 on a slab, with HSE06 for the band edges that are marked so", "program": "dft", "known_error": "In our tests on ten faces, ionisation energies were on average 0.4 eV off in HSE06 and 0.8 in r²SCAN, and up to 1.1 and 1.7 too low (MgO), and seven faces' affinities 0.3 and 0.4 eV off on average, and up to 0.9 and 1.2; the surface energy is untested."}, "notes": ["The cut leaves half of one plane on each side, and a face that ends in a whole plane can have very different values.", "The cut breaks 8.4 Tl–Te (3.38 Å) and 5.6 Bi–Te (3.15 Å) bonds per nm², for the two new faces together.", "The slab is bare and stoichiometric. A learned potential (PET-OMat) chose its cut and starting positions, from which r²SCAN+rVV10 relaxed it, with its middle held. A reconstruction may have been missed.", "The remaining notes are on the crystal's structure and ground state.", "Without spin–orbit coupling, the gap in r²SCAN+rVV10 of a compound of Pb, Bi or Po can be far wider than the real one, as it is in PbTe and Bi₂Te₃.", "With spin–orbit coupling a gap in r²SCAN+rVV10 is usually too narrow, so it needn't be nearer the real one than the gap without."], "caution": "Some of these results are doubtful; see the notes after them.", "structure": {"cell": {"a": 4.522, "c": 23.504}, "sites": [["Tl", "3a", 0, 0, 0], ["Bi", "3b", 0, 0, 0.5], ["Te", "6c", 0, 0, 0.242]], "relaxed_in": "r²SCAN+rVV10", "starting_structure": "a calculated one from the Materials Project", "slab": {"atoms": 48, "thickness_A": 23.2, "surface_cell": {"a": 8.26, "b": 9.04, "gamma": 74.1}}}, "values": {"surface_energy_J_per_m2": 0.43, "ionisation_energy_eV": 4.61, "electron_affinity_eV": 4.06, "ionisation_energy_hse06_eV": 4.67, "electron_affinity_hse06_eV": 4.0, "gap_at_face_eV": 0.55, "tensile_surface_stress_averaged_over_directions_N_per_m": 0.2, "outer_atoms_move_out_from_slab_middle_A": {"Tl": -0.21}}, "ground_state": {"method": "r²SCAN+rVV10", "program": "dft", "energy_above_hull_meV_per_atom": 0, "magnetic_order": "none"}, "notes_on_the_results": {"notes": ["The values leave out spin–orbit coupling, which takes the crystal's gap from 0.55 to 0.00 eV, and can move both band edges. If it inverts the bands, the real face may have states that cross the gap.", "Another cut of this face gives 0.44 J/m²."]}, "run_times": {"this_property": ["The learned potential PET-OMat, first guess at the structure, which DFT may not use (4 atoms): 11 s on 4 vCPUs (AMD EPYC).", "The learned potential PET-OMat, screening and relaxations of candidate slabs, 3 runs (at most 128 atoms): from 33 s (1 face) to 2.0 min (13 faces) on 16 vCPUs, summing to 3.2 min.", "r²SCAN+rVV10 relaxation in a fixed cell, 7 runs (cell with vacuum): from 21 s (24 atoms, 15 k-points, 4 steps) to 59 s (48 atoms, 9 k-points, 5 steps) on 16 vCPUs (AMD EPYC), summing to 4.2 min.", "r²SCAN+rVV10 relaxation in a fixed cell (16 atoms, 15 k-points, cell with vacuum, 6 steps): 47 s on 4 vCPUs (Intel Xeon 6975P-C).", "r²SCAN+rVV10 single point, 9 runs (cell with vacuum): from 13 s (20 atoms, 21 k-points) to 62 s (48 atoms, 16 k-points) on 16 vCPUs (AMD EPYC), summing to 4.6 min.", "r²SCAN+rVV10 single point, 6 runs: from 15 s (4 atoms, 231 k-points) to 2.7 min (16 atoms, 28 k-points, cell with vacuum) on 4 vCPUs, summing to 4.5 min.", "r²SCAN+rVV10 single point with band energies, 4 runs (cell with vacuum): from 27 s (28 atoms, 21 k-points, bands at 18 k-points) to 97 s (48 atoms, 16 k-points, bands at 17 k-points) on 16 vCPUs (AMD EPYC), summing to 4.1 min.", "r²SCAN+rVV10 single point with band energies, 2 runs (4 atoms, bands at 1 k-point): 6 s (108 k-points) and 7 s (196 k-points) on 4 vCPUs (AMD EPYC).", "HSE06 single point with band energies (4 atoms, 108 k-points, bands at 2 k-points): 9 s on 16 vCPUs (AMD EPYC).", "HSE06 single point, 4 runs (cell with vacuum): from 48 s (16 atoms, 12 k-points) to 79 s (32 atoms, 4 k-points) on 16 vCPUs (AMD EPYC), summing to 4.1 min.", "Together these used 5.8 vCPU-hours.", "These runs were for 4 cuts of its faces together."]}}